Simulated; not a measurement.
{"series": "A free film of β (C2/m) Ga2O3 with (010) faces, 10 layers of cations thick, at its crystal's own lattice, with n × (H2O taken up) on each face of the cell", "what_changes": "the number n", "about": "These values are gathered from the members' own records, and the series may have further members that aren't given here. A pair of members is compared in the methods that have both. The methods disagree on it if two put it in opposite orders, each by more than any stated margin, and it's otherwise too close to tell if one is within that margin. Signs are counted likewise. A percentage is null where the mean size is within the margin. Agreement between methods doesn't show that they're right.", "quantities": [{"quantity": "the mean surface energy of its two faces, against free H2O at 0 K, in J/m²", "methods_and_checks": ["Single points, in VASP unless another code is named, on r²SCAN+rVV10 structures that the learned potential PET-MAD searched, at 0 K with static nuclei. One-shot HSE06 is HSE06's energy and levels on r²SCAN+rVV10's orbitals, without self-consistency. r²SCAN+rVV10's adsorption energies of water, with no vibrations, against 10 heats measured on oxides' powders: 39% off on average (our mark is 25%), and 10 are too large in size; the changes between them are 59% off (mark 50%), and 26 of 33 go the right way. This missed our marks. r²SCAN+rVV10's adsorption energies of water and ammonia, with no vibrations, against 6 from thermal desorption off single faces of TiO2 and MgO: 24% off on average (our mark is 25%), and 5 are too large in size; the changes between them are 40% off (mark 50%), and 6 of 6 go the right way. This met our marks. r²SCAN+rVV10's surface energies with water, against 7 measured on powders: 62% off on average (our mark is 25%), and 0 are too large in size; the changes between them are 92% off (mark 50%), and 13 of 17 go the right way. This missed our marks. A search with twice the effort, from another seed, found a lower form, by over 0.02 J/m², in 3 of 34 films with an ending or moved ions that keep their phase. The largest gain was 0.09 J/m², or 8% of their mean surface energy. The records give the forms so found, but a film with no such start may have missed as much."], "members": [{"member": "n = 2", "r²SCAN+rVV10": 0.878, "r²SCAN": 0.715, "PBEsol": 0.609, "LDA": 0.655}, {"member": "n = 4", "note": "It was cut through a plane of cations, which left at least one face grooved or stepped, with its outer plane only partly filled. Its layers here are equal groups of cations in order of their heights as cut, and one may span two planes. The bare film that its change counts from lies on another cut of the crystal, so that change includes rearranging the film from one cut to the other.", "r²SCAN+rVV10": 0.126, "r²SCAN": 0.024, "PBEsol": -0.07, "LDA": -0.221}, {"member": "n = 7", "note": "It was cut through a plane of cations, which left at least one face grooved or stepped, with its outer plane only partly filled. Its layers here are equal groups of cations in order of their heights as cut, and one may span two planes. The bare film that its change counts from lies on another cut of the crystal, so that change includes rearranging the film from one cut to the other. Some of its molecules are on no cation, and its levels depend on how those are turned, so they aren't compared.", "r²SCAN+rVV10": -0.559, "r²SCAN": -0.552, "PBEsol": -0.633, "LDA": -1.065}, {"member": "n = 10", "note": "It was cut through a plane of cations, which left at least one face grooved or stepped, with its outer plane only partly filled. Its layers here are equal groups of cations in order of their heights as cut, and one may span two planes. The bare film that its change counts from lies on another cut of the crystal, so that change includes rearranging the film from one cut to the other. Some of its molecules are on no cation, and its levels depend on how those are turned, so they aren't compared. Its cut leaves two unlike faces.", "r²SCAN+rVV10": -1.083, "r²SCAN": -1.0, "PBEsol": -1.113, "LDA": -1.755}], "agreement": {"margin": 0.02, "all methods": {"on_each_member's_sign": {"agree": 3, "disagree": 1}, "on_each_pair's_order": {"agree": 6, "disagree": 0}}, "r²SCAN against r²SCAN+rVV10": {"on_each_member's_sign": {"agree": 4, "disagree": 0}, "on_each_pair's_order": {"agree": 6, "disagree": 0}, "mean_difference": -0.0438, "mean_absolute_difference_as_percent_of_the_mean_size": 13.4, "mean_absolute_difference_in_changes_between_members_as_percent_of_their_mean_size": 12.9}, "PBEsol against r²SCAN+rVV10": {"on_each_member's_sign": {"agree": 3, "disagree": 1}, "on_each_pair's_order": {"agree": 6, "disagree": 0}, "mean_difference": -0.142, "mean_absolute_difference_as_percent_of_the_mean_size": 21.5, "mean_absolute_difference_in_changes_between_members_as_percent_of_their_mean_size": 12.8}, "LDA against r²SCAN+rVV10": {"on_each_member's_sign": {"agree": 3, "disagree": 1}, "on_each_pair's_order": {"agree": 6, "disagree": 0}, "mean_difference": -0.437, "mean_absolute_difference_as_percent_of_the_mean_size": 66.1, "mean_absolute_difference_in_changes_between_members_as_percent_of_their_mean_size": 22.9}}}, {"quantity": "the film's energy over the compound's usual crystal, against free H2O at 0 K, in meV per cation", "methods_and_checks": ["Single points, in VASP unless another code is named, on r²SCAN+rVV10 structures that the learned potential PET-MAD searched, at 0 K with static nuclei. One-shot HSE06 is HSE06's energy and levels on r²SCAN+rVV10's orbitals, without self-consistency. r²SCAN+rVV10's adsorption energies of water, with no vibrations, against 10 heats measured on oxides' powders: 39% off on average (our mark is 25%), and 10 are too large in size; the changes between them are 59% off (mark 50%), and 26 of 33 go the right way. This missed our marks. r²SCAN+rVV10's adsorption energies of water and ammonia, with no vibrations, against 6 from thermal desorption off single faces of TiO2 and MgO: 24% off on average (our mark is 25%), and 5 are too large in size; the changes between them are 40% off (mark 50%), and 6 of 6 go the right way. This met our marks. r²SCAN+rVV10's surface energies with water, against 7 measured on powders: 62% off on average (our mark is 25%), and 0 are too large in size; the changes between them are 92% off (mark 50%), and 13 of 17 go the right way. This missed our marks. A search with twice the effort, from another seed, found a lower form, by over 0.02 J/m², in 3 of 34 films with an ending or moved ions that keep their phase. The largest gain was 0.09 J/m², or 8% of their mean surface energy. The records give the forms so found, but a film with no such start may have missed as much."], "members": [{"member": "n = 2", "r²SCAN+rVV10": 189.5, "r²SCAN": 154.3, "PBEsol": 131.4, "LDA": 141.3}, {"member": "n = 4", "note": "It was cut through a plane of cations, which left at least one face grooved or stepped, with its outer plane only partly filled. Its layers here are equal groups of cations in order of their heights as cut, and one may span two planes. The bare film that its change counts from lies on another cut of the crystal, so that change includes rearranging the film from one cut to the other.", "r²SCAN+rVV10": 27.3, "r²SCAN": 5.2, "PBEsol": -15.1, "LDA": -47.6}, {"member": "n = 7", "note": "It was cut through a plane of cations, which left at least one face grooved or stepped, with its outer plane only partly filled. Its layers here are equal groups of cations in order of their heights as cut, and one may span two planes. The bare film that its change counts from lies on another cut of the crystal, so that change includes rearranging the film from one cut to the other. Some of its molecules are on no cation, and its levels depend on how those are turned, so they aren't compared.", "r²SCAN+rVV10": -120.5, "r²SCAN": -119.2, "PBEsol": -136.5, "LDA": -229.9}, {"member": "n = 10", "note": "It was cut through a plane of cations, which left at least one face grooved or stepped, with its outer plane only partly filled. Its layers here are equal groups of cations in order of their heights as cut, and one may span two planes. The bare film that its change counts from lies on another cut of the crystal, so that change includes rearranging the film from one cut to the other. Some of its molecules are on no cation, and its levels depend on how those are turned, so they aren't compared. Its cut leaves two unlike faces.", "r²SCAN+rVV10": -233.7, "r²SCAN": -215.8, "PBEsol": -240.2, "LDA": -378.7}], "agreement": {"margin": 3.0, "all methods": {"on_each_member's_sign": {"agree": 3, "disagree": 1}, "on_each_pair's_order": {"agree": 6, "disagree": 0}}, "r²SCAN against r²SCAN+rVV10": {"on_each_member's_sign": {"agree": 4, "disagree": 0}, "on_each_pair's_order": {"agree": 6, "disagree": 0}, "mean_difference": -9.53, "mean_absolute_difference_as_percent_of_the_mean_size": 13.4, "mean_absolute_difference_in_changes_between_members_as_percent_of_their_mean_size": 12.9}, "PBEsol against r²SCAN+rVV10": {"on_each_member's_sign": {"agree": 3, "disagree": 1}, "on_each_pair's_order": {"agree": 6, "disagree": 0}, "mean_difference": -30.8, "mean_absolute_difference_as_percent_of_the_mean_size": 21.5, "mean_absolute_difference_in_changes_between_members_as_percent_of_their_mean_size": 12.8}, "LDA against r²SCAN+rVV10": {"on_each_member's_sign": {"agree": 3, "disagree": 1}, "on_each_pair's_order": {"agree": 6, "disagree": 0}, "mean_difference": -94.4, "mean_absolute_difference_as_percent_of_the_mean_size": 66.1, "mean_absolute_difference_in_changes_between_members_as_percent_of_their_mean_size": 22.9}}}, {"quantity": "the energy of the change from the bare film, against free H2O at 0 K, in eV for each (H2O taken up)", "methods_and_checks": ["Single points, in VASP unless another code is named, on r²SCAN+rVV10 structures that the learned potential PET-MAD searched, at 0 K with static nuclei. One-shot HSE06 is HSE06's energy and levels on r²SCAN+rVV10's orbitals, without self-consistency. r²SCAN+rVV10's adsorption energies of water, with no vibrations, against 10 heats measured on oxides' powders: 39% off on average (our mark is 25%), and 10 are too large in size; the changes between them are 59% off (mark 50%), and 26 of 33 go the right way. This missed our marks. r²SCAN+rVV10's adsorption energies of water and ammonia, with no vibrations, against 6 from thermal desorption off single faces of TiO2 and MgO: 24% off on average (our mark is 25%), and 5 are too large in size; the changes between them are 40% off (mark 50%), and 6 of 6 go the right way. This met our marks. r²SCAN+rVV10's surface energies with water, against 7 measured on powders: 62% off on average (our mark is 25%), and 0 are too large in size; the changes between them are 92% off (mark 50%), and 13 of 17 go the right way. This missed our marks. A search with twice the effort, from another seed, found a lower form, by over 0.02 J/m², in 3 of 34 films with an ending or moved ions that keep their phase. The largest gain was 0.09 J/m², or 8% of their mean surface energy. The records give the forms so found, but a film with no such start may have missed as much."], "members": [{"member": "n = 2", "r²SCAN+rVV10": -1.948, "r²SCAN": -1.753, "PBEsol": -1.624, "LDA": -2.079}, {"member": "n = 4", "note": "It was cut through a plane of cations, which left at least one face grooved or stepped, with its outer plane only partly filled. Its layers here are equal groups of cations in order of their heights as cut, and one may span two planes. The bare film that its change counts from lies on another cut of the crystal, so that change includes rearranging the film from one cut to the other.", "r²SCAN+rVV10": -1.785, "r²SCAN": -1.622, "PBEsol": -1.545, "LDA": -1.984}, {"member": "n = 7", "note": "It was cut through a plane of cations, which left at least one face grooved or stepped, with its outer plane only partly filled. Its layers here are equal groups of cations in order of their heights as cut, and one may span two planes. The bare film that its change counts from lies on another cut of the crystal, so that change includes rearranging the film from one cut to the other. Some of its molecules are on no cation, and its levels depend on how those are turned, so they aren't compared.", "r²SCAN+rVV10": -1.442, "r²SCAN": -1.282, "PBEsol": -1.229, "LDA": -1.654}, {"member": "n = 10", "note": "It was cut through a plane of cations, which left at least one face grooved or stepped, with its outer plane only partly filled. Its layers here are equal groups of cations in order of their heights as cut, and one may span two planes. The bare film that its change counts from lies on another cut of the crystal, so that change includes rearranging the film from one cut to the other. Some of its molecules are on no cation, and its levels depend on how those are turned, so they aren't compared. Its cut leaves two unlike faces.", "r²SCAN+rVV10": -1.236, "r²SCAN": -1.091, "PBEsol": -1.068, "LDA": -1.456}], "agreement": {"margin": 0.03, "all methods": {"on_each_member's_sign": {"agree": 4, "disagree": 0}, "on_each_pair's_order": {"agree": 6, "disagree": 0}}, "r²SCAN against r²SCAN+rVV10": {"on_each_member's_sign": {"agree": 4, "disagree": 0}, "on_each_pair's_order": {"agree": 6, "disagree": 0}, "mean_difference": 0.166, "mean_absolute_difference_as_percent_of_the_mean_size": 10.3, "mean_absolute_difference_in_changes_between_members_as_percent_of_their_mean_size": 6.2}, "PBEsol against r²SCAN+rVV10": {"on_each_member's_sign": {"agree": 4, "disagree": 0}, "on_each_pair's_order": {"agree": 6, "disagree": 0}, "mean_difference": 0.236, "mean_absolute_difference_as_percent_of_the_mean_size": 14.7, "mean_absolute_difference_in_changes_between_members_as_percent_of_their_mean_size": 20.0}, "LDA against r²SCAN+rVV10": {"on_each_member's_sign": {"agree": 4, "disagree": 0}, "on_each_pair's_order": {"agree": 6, "disagree": 0}, "mean_difference": -0.191, "mean_absolute_difference_as_percent_of_the_mean_size": 11.9, "mean_absolute_difference_in_changes_between_members_as_percent_of_their_mean_size": 11.3}}}, {"quantity": "the mean surface stress, in N/m", "methods_and_checks": ["Single points, in VASP unless another code is named, on r²SCAN+rVV10 structures that the learned potential PET-MAD searched, at 0 K with static nuclei. One-shot HSE06 is HSE06's energy and levels on r²SCAN+rVV10's orbitals, without self-consistency. It hasn't been checked against measurements. A search with twice the effort, from another seed, found a lower form, by over 0.02 J/m², in 3 of 34 films with an ending or moved ions that keep their phase. The largest gain was 0.09 J/m², or 8% of their mean surface energy. The records give the forms so found, but a film with no such start may have missed as much."], "members": [{"member": "n = 2", "r²SCAN+rVV10": 0.56}, {"member": "n = 4", "note": "It was cut through a plane of cations, which left at least one face grooved or stepped, with its outer plane only partly filled. Its layers here are equal groups of cations in order of their heights as cut, and one may span two planes. The bare film that its change counts from lies on another cut of the crystal, so that change includes rearranging the film from one cut to the other.", "r²SCAN+rVV10": -0.16}, {"member": "n = 7", "note": "It was cut through a plane of cations, which left at least one face grooved or stepped, with its outer plane only partly filled. Its layers here are equal groups of cations in order of their heights as cut, and one may span two planes. The bare film that its change counts from lies on another cut of the crystal, so that change includes rearranging the film from one cut to the other. Some of its molecules are on no cation, and its levels depend on how those are turned, so they aren't compared.", "r²SCAN+rVV10": -0.8}, {"member": "n = 10", "note": "It was cut through a plane of cations, which left at least one face grooved or stepped, with its outer plane only partly filled. Its layers here are equal groups of cations in order of their heights as cut, and one may span two planes. The bare film that its change counts from lies on another cut of the crystal, so that change includes rearranging the film from one cut to the other. Some of its molecules are on no cation, and its levels depend on how those are turned, so they aren't compared. Its cut leaves two unlike faces.", "r²SCAN+rVV10": -0.86}]}]}